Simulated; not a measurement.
{"formula": "YHfNi", "space_group": "P4/nmm", "property": "Bader charges", "method": {"name": "r²SCAN, with Bader's analysis of the density", "program": "our DFT code", "known_error": "In our tests on over 100 crystals, our DFT code's and VASP's mean charges of an element differed by 0.01 e in the median, and by about 0.3 e at most, in perchlorates, where our DFT code's match a calculation with all the electrons."}, "notes": ["A Bader charge is not an oxidation state: in a salt it's usually smaller, and in an alloy it also counts how the atoms share the space.", "Our own script averages the atoms' charges, and gives any maximum of the density on a bond between two like atoms of a non-metal or metalloid to those atoms.", "Electrons between the atoms, as in an electride, count as an atom's unless the density has a maximum there.", "The values leave out spin–orbit coupling."], "values": {"mean_charges_e": {"Y": 1.39, "Hf": 1.03, "Ni": -2.41}, "mean_basin_volumes_Å3": {"Y": 18.9, "Hf": 17.5, "Ni": 28.0}}, "structure": {"origin_choice": 2, "cell": {"a": 4.495, "c": 6.38}, "sites": [["Y", "2c", 0.25, 0.25, 0.3826], ["Hf", "2a", 0.75, 0.25, 0], ["Ni", "2c", 0.25, 0.25, 0.8046]], "relaxed_in": "r²SCAN", "starting_structure": "a calculated one from the Alexandria database"}, "ground_state": {"method": "r²SCAN", "program": "our DFT code", "energy_above_hull_meV_per_atom": 18, "magnetic_order": "none"}, "run_times": {"this_property": ["Our DFT code, r²SCAN single point with Bader charges (6 atoms, 640 k-points): 21 s on 4 vCPUs (AMD EPYC)."]}}